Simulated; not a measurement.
{"formula": "MgNiAl3", "space_group": "Pnma", "property": "plasma frequency and Fermi velocity", "method": {"name": "r²SCAN", "program": "The DFT code and BoltzTraP2 26.3.1", "known_error": "In our tests on 28 metals, its plasma frequencies missed the measured ones by 13% in the median and were mostly too high, most of all in the magnets Fe and FeSn, at 1.7 and 2.6 times the measured."}, "notes": ["BoltzTraP2 interpolated the bands from 1950 irreducible k-points. The sums over the Fermi surface are at 300 K, without spin–orbit coupling. The plasma frequency is Drude's, unscreened. All electrons are taken to have one mean free path λ, which isn't calculated. Correlations that make electrons heavier are left out."], "values": {"plasma_frequency_eV": 4.2, "rms_fermi_velocity_1e5_m_per_s": 6.26, "resistivity_times_mean_free_path_1e-16_ohm_m2": 18.8, "lowest_plasma_frequency_eV": 3.28, "highest_plasma_frequency_eV": 5.46, "resistivity_times_mean_free_path_along_best_axis_1e-16_ohm_m2": 11.9, "resistivity_times_mean_free_path_along_worst_axis_1e-16_ohm_m2": 28.7}, "structure": {"cell": {"a": 8.033, "b": 3.829, "c": 10.537}, "sites": [["Mg", "4c", 0.1708, 0.25, 0.0153], ["Ni", "4c", 0.1408, 0.25, 0.6356], ["Al", "4c", 0.0447, 0.25, 0.4169], ["Al", "4c", 0.3314, 0.25, 0.2796], ["Al", "4c", 0.4156, 0.25, 0.719]], "relaxed_in": "r²SCAN", "starting_structure": "a calculated one from the Alexandria database"}, "ground_state": {"method": "r²SCAN", "program": "dft", "energy_above_hull_meV_per_atom": 35, "magnetic_order": "none"}, "notes_on_the_results": {"notes": ["The plasma frequency is 5.46 eV along b, 3.52 along c and 3.28 along a, with a root mean square of 4.20. On their own k-mesh, these sums have 0.28 states per eV and atom at the Fermi level.", "The resistivity times λ is 11.9 × 10⁻¹⁶ Ω m² along b, 24.3 along c and 28.7 along a, with a harmonic mean of 18.8."]}, "run_times": {"this_property": ["r²SCAN single point with band energies, 10 runs (20 atoms, 144 k-points): from 8 s (bands at 50 k-points) to 38 s (bands at 975 k-points) on 16 vCPUs (AMD EPYC), summing to 4.0 min.", "BoltzTraP2, band interpolation and Boltzmann transport, 5 runs (20 atoms, 12 bands): from 5 s (50 irreducible k-points) to 28 s (1,950 irreducible k-points) on 4 vCPUs (AMD EPYC), summing to 56 s.", "Together these used 68 vCPU-minutes."]}}